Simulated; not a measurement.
{"property": "capture of carriers at a defect's level", "host": "rock-salt MgO", "formula": "MgO", "space_group": "Fm-3m", "defect": "Ni on a site of Mg", "symbol": "Ni_Mg", "level": "(+2/+1)", "series": ["Capture at the levels of Ni_Mg in rock-salt MgO", "Capture at the (+2/+1) level of Ni_Mg in rock-salt MgO, alone and with a neighbouring defect", "Capture at the (+2/+1) level of defects on a site of Mg in rock-salt MgO", "Capture at the (+2/+1) level of Ni on a cation's site, in several hosts"], "method": "Every value is calculated by DFT, and not measured, in our plane-wave PAW DFT code. Each is under its method's name: the screened hybrid HSE06; DD-r²SCAN, which is r²SCAN with a share of 1/ε∞ = 0.333 of unscreened exact exchange; the middle-range hybrid HISS; or plain r²SCAN, whose gap is too narrow. The cell has 160 sites, on r²SCAN's lattice, with one mean-value k-point and smooth cutoffs centred on 510 eV (HSE06 and HISS) and 540 eV (DD-r²SCAN and r²SCAN). Each charge's start came from a search of many sites, shapes and spins in r²SCAN and HSE06. HSE06 relaxed those starts. To find two states that a downhill path joins, one charge's structure is then given the other charge and relaxed. Each method relaxed both states at those spins, and followed each along the line through the minima, with closed shells kept unpolarised. Lower electronic states were searched for at both minima's structures, and not at the other points. The points take a looser SCF tolerance than the default, which moved a test's energy by under 0.2 meV. Where the carrier leaves its orbital on the defect, the difference of the two curves is extended as a straight line. Levels have Kumagai and Oba's correction (Phys. Rev. B 89, 195205), and count from that method's own band edges. The ions beyond the cell are added, as a second vibration that a point charge displaces, to the relaxation energies, Huang–Rhys factors, light, barriers and cross-sections. Cross-sections follow Alkauskas, Yan and Van de Walle (Phys. Rev. B 90, 075202), on each method's anharmonic curves. All take HSE06's electron–phonon coupling with the bands within 26 meV of the edge, uncorrected for the cell's charge, and a point charge's Sommerfeld factor at HSE06's harmonic mean mass. That analysis is by our own code. There is no spin–orbit coupling, dispersion term, vibrational entropy or narrowing of the gap by vibrations.", "lab_check": {"result": "This kind missed most of the marks that were set before it was compared with measurements. Only its levels passed. The figures are HSE06's, mostly for Si, Ge and GaN, and no gate oxide or silicon nitride was checked.", "levels": "Passed in HSE06 and DD-r²SCAN, and missed in the other two. 55 of 57 were found, and missed by 0.13 eV on average (10% of the gap), and by up to 0.67. DD-r²SCAN's missed by 0.13, HISS's by 0.18 and r²SCAN's by 0.28. Differences within a host missed by 0.14 eV, which is 90% of their mean size, though those over 0.2 eV had the right sign in 93% of pairs. The only three in oxides (Ga₂O₃ and ZnO) were all about 0.4 eV too shallow (34 to 71% of their depth). HSE06's gaps of GaN and AlN are 8% too narrow, and the other hybrids' 5 to 16% too wide. Oxides' gaps may be further off.", "relaxation_energies": "Missed. 20 were too large by 0.17 eV on average (53% of the measured mean), as an offset and not a factor, and the other hybrids' were larger still. In GaN about 0.07 eV of that comes from how the measured ones are defined. Changes within a host were good to 28%, and those over 0.1 eV had the right sign in 96% of pairs. Ten phonon energies were 37% too low, largely as they leave out the ions beyond the cell.", "light": "Missed. All 16 energies were too low, by 0.45 eV on average (17%; DD-r²SCAN's missed by 12% and HISS's by 11%) and by up to 1.3 in ZnO, though changes over 0.2 eV within a host all had the right sign. Ten widths in GaN were within 11% on average, but their order was unreliable.", "cross_sections": "Missed badly. 30 of 44 got a value. The 16 that release under three times their relaxation energy were off by a median factor of 10, and by up to 10⁵. The other 14 were off by a median factor of about 6,000, and by up to 10¹⁰ or more, nearly all too low, as were all 7 at attractive centres.", "barriers": "Missed. The cross-sections' own had a value for only 11, which missed by 0.02 eV on average, or as much as their size. Of the 16 classical barriers on the curves, 8 were under 0.1 eV, and the rest were 0.12 to 2.3 eV. So a high barrier or a small cross-section here doesn't show that the real capture is slow."}, "known_error": "A random sample, of 69 levels of 25 defects, was repeated in HSE06 in a cell about twice as large, at one k-point. In gaps over 2 eV the levels moved by 0.3% of the gap on average, the relaxation energies by 1.5% of their mean and the barriers by 5% of theirs. In narrower gaps those were 1.3%, 7% and 27%, the last mostly in a few cases. Cross-sections typically moved under twofold, but at worst by over 10⁵ (in Ge). By the later, fuller set of those repeats, about one in nine distances between the minima, and one in seven Huang–Rhys factors, moved by 10% or more. Searching 26 crossings in all coordinates changed their barriers by about 20% of their mean, and lowered 5 by over 0.1 eV. In a small cell, VASP's HSE06 repeated 172 sums of the two relaxation energies to 0.3% of their mean in the wider gaps, and to 0.5% in the narrower. In one more it ended in another electronic state, and was 55% higher. A barrier that rests on an extended curve is rough. Searching 47 defects again, with three times the random moves, found a state that was over 0.1 eV lower at 5 of their 154 stable charges (3%), all in oxides.", "definitions": "Q is the mass-weighted distance along the straight line from the higher charge's minimum (x = 0) to the lower's (x = 1). A charge's relaxation energy is its energy at the other's structure above its own minimum. Its phonon energy is from the cell's curvature along Q about that minimum, and its Huang–Rhys factor counts the phonons in its relaxation. A barrier on the curves is the least classical energy at which the two states meet, with the carrier at its band's edge. Tunnelling or a crossing off the line can make a real activation energy far lower, and a repulsive centre's field adds to it. Marcus's is (released − λ)²/4λ, for the mean relaxation energy λ, where the two are within twofold. A capture is inverted if it releases more than the final charge's relaxation energy. Light's energies are vertical ones, between the level and that band's edge. They're given where they lie in the gap and both charges keep the carrier on the defect, and don't show that it glows. A width is at half height, for a Gaussian. It takes one vibration along the line for all those in the cell, and so is narrower than they would give wherever soft and stiff ones both take part. A cross-section is for direct capture by many phonons alone, into one final structure, and is the coefficient over √(3kT/m), with the density-of-states mass. It leaves out capture through excited or hydrogen-like states, other vibrations, Auger capture and light, so a real one can be far larger. The carrier is taken to be in its band, though many oxides trap holes by themselves. A host's atom between the sites, with an empty site beside it, has sometimes just swung aside by about 1 Å, with its bonds whole. A small v is a vacancy.", "notes_with_values_in_HSE06_unless_they_name_another_method": ["Some of these results are doubtful; see the notes after them."], "band_gap_eV": {"HSE06": 6.54, "DD-r²SCAN": 8.62, "HISS": 7.81, "r²SCAN": 5.69}, "level_above_valence_band_eV": {"HSE06": 0.59, "DD-r²SCAN": 1.03, "HISS": 0.82, "r²SCAN": 0.33}, "distance_between_the_minima_u½Å": {"HSE06": 1.53, "DD-r²SCAN": 1.64, "HISS": 1.6, "r²SCAN": 1.41}, "longest_move_of_an_atom_Å": {"HSE06": 0.22, "DD-r²SCAN": 0.23, "HISS": 0.23, "r²SCAN": 0.2}, "part_of_each_relaxation_energy_from_ions_beyond_the_cell_eV": 0.42, "states": [{"charge": 2, "net_spin_μB": 0, "structure_in_HSE06": "One Ni lies on a 6-fold site of Mg, with 6 O at 1.91 Å.", "relaxation_energy_eV": {"HSE06": 1.31, "DD-r²SCAN": 1.51, "HISS": 1.45, "r²SCAN": 1.1}, "phonon_energy_meV": {"HSE06": 62, "DD-r²SCAN": 64, "HISS": 64, "r²SCAN": 59}, "Huang_Rhys_factor": {"HSE06": 19.0, "DD-r²SCAN": 22.0, "HISS": 21.0, "r²SCAN": 16.0}}, {"charge": 1, "net_spin_μB": 1, "structure_in_HSE06": "One Ni lies on a 6-fold site of Mg, with 6 O at 1.94 to 2.13 Å.", "relaxation_energy_eV": {"HSE06": 1.43, "DD-r²SCAN": 1.6, "HISS": 1.57, "r²SCAN": 1.27}, "phonon_energy_meV": {"HSE06": 60, "DD-r²SCAN": 60, "HISS": 60, "r²SCAN": 60}, "Huang_Rhys_factor": {"HSE06": 22.0, "DD-r²SCAN": 24.0, "HISS": 24.0, "r²SCAN": 19.0}}], "electron_capture": {"reaction": "Ni_Mg(+2) + e⁻ → Ni_Mg(+1)", "centre": "attractive", "energy_released_eV": {"HSE06": 5.95, "DD-r²SCAN": 7.59, "HISS": 6.99, "r²SCAN": 5.36}, "barrier_rests_on_an_extended_curve_in": "HSE06, DD-r²SCAN, HISS and r²SCAN", "barrier_on_the_curves_eV": {"HSE06": "over 2.5", "DD-r²SCAN": "over 2.5", "HISS": "over 2.5", "r²SCAN": "over 2.5"}, "Marcus's_barrier_eV": {"HSE06": "over 2.5", "DD-r²SCAN": "over 2.5", "HISS": "over 2.5", "r²SCAN": "over 2.5"}, "emitted_light_eV": {"HSE06": 4.52, "DD-r²SCAN": 5.99, "HISS": 5.42, "r²SCAN": 4.09}, "its_width_at_0_K_eV": {"HSE06": 0.75, "DD-r²SCAN": 0.74, "HISS": 0.79, "r²SCAN": 0.67}, "doubts_on_the_cross_section": "In HSE06 the capture releases over three times its relaxation energy, where one vibration gives far too little, and other routes usually take over. An attractive centre often captures much faster through its hydrogen-like states.", "direct_multiphonon_cross_section_at_300_K_cm²": {"HSE06": "under 1e-24", "DD-r²SCAN": "under 1e-24", "HISS": "under 1e-24", "r²SCAN": "under 1e-24"}, "in_HSE06": {"coupling_eV_per_u½Å": 0.082, "coupling_taken_at": "Ni_Mg(+1)", "Sommerfeld_factor_at_300_K": 20.0}}, "hole_capture": {"reaction": "Ni_Mg(+1) + h⁺ → Ni_Mg(+2)", "centre": "repulsive", "energy_released_eV": {"HSE06": 0.59, "DD-r²SCAN": 1.03, "HISS": 0.82, "r²SCAN": 0.33}, "barrier_on_the_curves_eV": {"DD-r²SCAN": 0.04, "HISS": 0.08}, "Marcus's_barrier_eV": {"HSE06": 0.11, "DD-r²SCAN": 0.04, "HISS": 0.08, "r²SCAN": 0.15}, "absorbed_light_that_frees_the_carrier_eV": {"HSE06": 2.02, "DD-r²SCAN": 2.63, "HISS": 2.39, "r²SCAN": 1.6}, "doubts_on_the_cross_section": "The coupling along the line is very weak, as it is where symmetry forbids it, so other vibrations, or a band just past the edge, may carry the capture. With the coupling at Ni_Mg(+1) instead, HSE06 gives 1.6e-24 cm².", "direct_multiphonon_cross_section_at_300_K_cm²": {"HSE06": 2e-23, "DD-r²SCAN": 1.9e-22, "HISS": 6.3e-23, "r²SCAN": 3.8e-24}, "its_range_among_the_hybrids_in_decades": 1.0, "in_HSE06": {"coupling_eV_per_u½Å": 0.0003, "coupling_taken_at": "Ni_Mg(+2)", "Sommerfeld_factor_at_300_K": 0.0013, "coefficient_at_300_K_cm³_per_s": 1.6e-16, "cross_section_cm²": {"150 K": 1.7e-24, "450 K": 8.2e-23}, "its_activation_energy_near_300_K_eV": 0.09}}, "agreement_between_methods": {"the_level_lies": {"in the gap's lower half": "HSE06, DD-r²SCAN, HISS and r²SCAN"}, "the_lower_barrier_on_the_curves_is": {"the hole's": "HSE06, DD-r²SCAN, HISS and r²SCAN"}, "the_electron's_capture_is": {"inverted": "HSE06, DD-r²SCAN, HISS and r²SCAN"}, "the_hole's_capture_is": {"not inverted": "HSE06, DD-r²SCAN, HISS and r²SCAN"}, "range_of_λ_among_the_hybrids_as_percent_of_its_mean": 13}, "atoms_in_HSE06": {"orbital_that_takes_the_carrier": "By Löwdin's projections at x = 0.5 and one k-point, which can make like atoms differ, it has 48% on Ni1 (mostly d), 16% on O5 (mostly p) and 16% on O6 (mostly p), and 0% on the half of the atoms that is furthest from the defect.", "bonds_and_near_distances_that_change_most_Å_from_+2_to_+1": ["Mg4–O5 2.380 → 2.110", "O6–Mg3 2.380 → 2.110", "O5–Ni1 1.909 → 2.127", "O6–Ni1 1.909 → 2.127", "O1–Mg1 2.379 → 2.306", "Mg2–O3 2.379 → 2.306"], "columns": "atom | place at x = 0, in Å from the defect's middle | move to x = 1, in Å | moments at x = 0 and 1, in μB | Bader charges likewise", "nearest_atoms": ["Ni1 | 0.00 0.00 0.00 | 0.00 0.00 0.00 | 0.00 0.92 | 1.55 1.45", "O1 | 1.91 0.00 0.00 | 0.04 0.00 0.00 | 0.00 -0.02 | -1.45 -1.52", "O2 | 0.00 0.00 -1.91 | 0.00 0.00 -0.03 | 0.00 -0.02 | -1.45 -1.52", "O3 | -1.91 0.00 0.00 | -0.04 0.00 0.00 | 0.00 -0.02 | -1.45 -1.52", "O4 | 0.00 0.00 1.91 | 0.00 0.00 0.03 | 0.00 -0.02 | -1.45 -1.52", "O5 | 0.00 1.91 0.00 | 0.00 0.22 0.00 | 0.00 0.08 | -1.45 -1.64", "O6 | 0.00 -1.91 0.00 | 0.00 -0.22 0.00 | 0.00 0.08 | -1.45 -1.64", "Mg1 | 4.29 0.00 0.00 | -0.04 0.00 0.00 | 0.00 0.00 | 1.74 1.74", "Mg2 | -4.29 0.00 0.00 | 0.04 0.00 0.00 | 0.00 0.00 | 1.74 1.74", "Mg3 | 0.00 -4.29 0.00 | 0.00 0.05 0.00 | 0.00 0.01 | 1.74 1.74", "Mg4 | 0.00 4.29 0.00 | 0.00 -0.05 0.00 | 0.00 0.01 | 1.74 1.74"]}, "curves_in_HSE06": {"columns": "x | Q in u½Å | the cell's energy in eV above its own minimum, of Ni_Mg(+2) | of Ni_Mg(+1). Brackets mark a point that the curve leaves out, as one charge's electrons are changing their state there or before it, and a dash one that wasn't obtained.", "points": ["-1.32 | -2.02 | 2.647 | –", "-1.02 | -1.56 | 1.439 | –", "-0.71 | -1.08 | 0.634 | –", "-0.38 | -0.58 | 0.165 | (1.587)", "0.00 | 0.00 | 0.000 | 1.011", "0.25 | 0.38 | 0.062 | 0.558", "0.50 | 0.76 | 0.239 | 0.245", "0.75 | 1.15 | 0.516 | 0.061", "1.00 | 1.53 | 0.886 | 0.000", "1.38 | 2.10 | 1.610 | 0.144", "1.77 | 2.70 | 2.538 | 0.620", "2.13 | 3.25 | (3.556) | 1.436", "2.47 | 3.78 | – | 2.653"]}, "host_crystal": {"primitive_cell_Å": ["2.1019 -2.1019 0.0000", "-2.1019 0.0000 -2.1019", "2.1019 2.1019 0.0000"], "supercell_matrix": [[1, 4, 5], [-1, -2, 3], [3, -2, -1]], "nearest_image_Å": 12.6, "means_over_directions_in_r²SCAN": {"optical_permittivity": 3.01, "static_permittivity": 9.8, "mean_longitudinal_optical_phonon_meV": 89}, "masses_of_one_band_and_valley_in_HSE06": {"electron": {"density_of_states": 0.36, "harmonic_mean": 0.36}, "hole": {"density_of_states": 2.3, "harmonic_mean": 0.86}}}, "notes_on_the_results": {"notes_with_values_in_HSE06_unless_they_name_another_method": ["At the other charge's structure Ni_Mg(+2) has a lower electronic state than the one whose values are given: by 0.29 eV in DD-r²SCAN (net spin 0 μB) and 0.06 eV in HISS (net spin 0 μB)."]}, "run_times": ["HSE06 relaxation and search for lower electronic states in our DFT code, 3 runs (160 atoms): 31 to 41 s each on one H100.", "HSE06 in our DFT code: both charges' relaxations, the points of both curves, and the searches for lower electronic states (160 atoms): 204 s on one H100.", "HSE06 relaxation of the perfect supercell, and band edges in the primitive cell, in our DFT code (160 atoms): 14 s on one H200.", "HSE06 electron–phonon couplings with the band edges in our DFT code (160 atoms): 114 s on one H100.", "DD-r²SCAN in our DFT code: both charges' relaxations, the points of both curves, and the searches for lower electronic states (160 atoms): 417 s on one H100.", "DD-r²SCAN relaxation of the perfect supercell, and band edges in the primitive cell, in our DFT code (160 atoms): 20 s on one H200.", "HISS in our DFT code: both charges' relaxations, the points of both curves, and the searches for lower electronic states (160 atoms): 248 s on one H100.", "HISS relaxation of the perfect supercell, and band edges in the primitive cell, in our DFT code (160 atoms): 35 s on one H200.", "r²SCAN in our DFT code: both charges' relaxations, the points of both curves, and the searches for lower electronic states (160 atoms): 1,098 s on 32 vCPUs (AMD EPYC 9755).", "r²SCAN relaxation of the perfect supercell, and band edges in the primitive cell, in our DFT code (160 atoms): 13 s on 32 vCPUs (AMD EPYC)."]}